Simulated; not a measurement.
{"formula": "IrO2", "space_group": "P4_2/mnm", "property": "dilute substitutional solute", "of": {"solute": "W"}, "method": {"name": "r²SCAN supercell, relaxed in a fixed cell and corrected for its strain", "program": "dft", "known_error": "In pure non-magnetic metals, plain r²SCAN missed 22 measured heats of solution by 0.13 eV on average and up to 0.5, 32 changes of volume by 0.6 Å³ and up to 3.8, with transition metals' the worst, and 18 bindings with a vacancy by 0.07 eV and up to 0.2, and all three heats at saturation were 0.3 to 0.7 eV too high; no compound was checked."}, "notes": ["One atom of W took the place of one of Ir or O in a supercell of 72 atoms that repeats every 9.5 Å, and the atoms were relaxed in the fixed cell. Each of two unlike sites was calculated.", "No site between the atoms was calculated. Each relaxation kept its starting symmetry, so a lower form with less would have been missed. Zero-point motion and the entropy of vibrations are left out.", "The values leave out spin–orbit coupling."], "structure": {"cell": {"a": 4.487, "c": 3.162}, "sites": [["Ir", "2a", 0, 0, 0], ["O", "4f", 0.3087, 0.3087, 0]], "relaxed_in": "r²SCAN", "starting_structure": "a measured one from the Crystallography Open Database"}, "values": {"replaces": "Ir", "heat_of_solution_from_its_element_eV": -4.22, "chemical_potential_of_the_replaced_atom_for_that_heat_from_its_element_eV": -0.65, "heat_of_solution_at_saturation_eV": 1.41, "change_of_volume_Å3_per_solute_atom": 2.6}, "ground_state": {"method": "r²SCAN", "program": "dft", "energy_above_hull_meV_per_atom": 0, "magnetic_order": "none"}, "notes_on_the_results": {"notes": ["Its heat of solution on Ir is −4.22 eV, counted from bcc W (space group Im-3m), so dissolving it gives off heat. That is for the growth of the host that favours the solute most, with a chemical potential, counted from the element at 0 K, of −0.65 eV for Ir, in equilibrium with O₂ gas at 1000 K and 1 bar. It would be 3.42 eV on O, in the growth that favours each. At saturation the heat on Ir is 1.41 eV, with chemical potentials, counted from the elements at 0 K, of −4.98 eV for W and 0.00 eV for Ir, in equilibrium with elemental Ir and solid WO₃ from the Materials Project. The higher that is, the less dissolves.", "Relaxing moves the nearest atoms: 6 O by 0.05 Å inwards on average. By the cell's stress and the host's bulk modulus, each atom of W would swell the crystal by 2.6 Å³, or 25% of a mean atom's volume. The W has next to no moment."]}, "run_times": {"this_property": ["Choice of a supercell: 2 s on 16 vCPUs (AMD EPYC).", "r²SCAN single point, 7 runs: from 12 s (6 atoms, 2,160 k-points) to 5.3 min (72 atoms, 180 k-points) on 16 vCPUs (AMD EPYC), summing to 14 min.", "r²SCAN relaxation in a fixed cell, 4 runs (72 atoms, 3×3×3 k-mesh): from 37 s (4 steps) to 3.2 min (15 steps) on 16 vCPUs (AMD EPYC), summing to 5.7 min.", "Together these used 5.2 vCPU-hours.", "Its runs, timed or not, include those on the perfect crystal, but not any shared ones behind its elements' energies and its competing phases."]}}